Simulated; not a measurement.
{"material": "amorphous Zn₅₁Si₃₀W₁₉ oxide", "nominal_atomic_percent": {"O": 62.69, "Si": 11.19, "W": 7.09, "Zn": 19.03}, "how_its_cells_were_made": "The learned potential PET-MAD-S 1.6 cooled 6 melts of about 99 atoms (starting temperature 3300 to 4300 K) at 73 to 94 K/ps, with its pressure corrected to DFT's, to 45% of their starting temperature, and then to 300 K in a few ps. VASP, in r²SCAN+rVV10 without spin, then relaxed each glass's atoms and volume at 0 K. Springs kept the hot anions from pairing. So fast a quench leaves more disorder than a real glass has, and the composition may really crystallise or unmix.", "cell": "Number 4 of 6. One cell's values scatter about the glass's.", "atoms_in_the_cell": {"O": 61, "Si": 11, "W": 7, "Zn": 18}, "structure": {"method": "A learned potential's quench, last relaxed in r²SCAN+rVV10 by our DFT code.", "cubic_cell_side_angstrom": 10.817, "positions_angstrom": {"O": [[3.89, 6.22, 1.64], [7.5, 5.88, 1.19], [4.6, 3.75, 3.64], [8.04, 10.33, 7.1], [0.36, 3.89, 8.45], [5.1, 8.53, 7.11], [4.28, 9.23, 4.74], [8.17, 7.86, 3.42], [9.98, 6.19, 2.42], [5.22, 0.27, 6.48], [1.75, 0.89, 5.03], [8.05, 9.75, 1.26], [5.63, 5.48, 7.94], [1.65, 1.28, 9.46], [6.92, 10.26, 3.78], [7.59, 7.17, 6.42], [10.2, 3.2, 3.03], [8.3, 4.69, 3.81], [1.27, 7.44, 1.29], [9.79, 6.01, 7.75], [10.75, 6.47, 5.16], [1.15, 4.32, 5.11], [2.65, 9.44, 2.45], [1.21, 9.17, 5.02], [2.81, 10.09, 6.86], [9.85, 8.43, 7.08], [3.96, 2.92, 5.98], [1.21, 4.24, 1.02], [4.48, 5.57, 5.46], [3.48, 8.34, 0.18], [8.72, 4.46, 9.48], [6.64, 9.64, 9.79], [5.6, 8.29, 1.75], [7.35, 1.48, 10.53], [9.87, 10.63, 9.8], [8.92, 3.71, 6.93], [6.6, 2.4, 2.45], [2.98, 5.56, 9.76], [5.87, 4.04, 10.38], [7.93, 1.89, 5.31], [6.79, 2.42, 7.77], [9.13, 0.77, 2.89], [10.44, 2.13, 0.39], [0.06, 10.74, 6.82], [1.28, 9.74, 0.09], [1.21, 0.9, 1.57], [9.33, 9.77, 4.88], [6.45, 3.92, 5.68], [2.1, 6.2, 6.84], [9.67, 7.58, 0.2], [4.26, 0.94, 3.49], [6.05, 6.19, 3.52], [4.75, 0.95, 9.42], [3.89, 3.47, 8.67], [2.32, 6.5, 4.12], [5.33, 6.67, 10.33], [2.08, 2.62, 3.04], [5.31, 0.3, 1.34], [10.3, 8.88, 2.51], [3.94, 2.6, 0.97], [8.09, 7.67, 8.9]], "Si": [[1.47, 5.9, 5.42], [4.33, 9.73, 6.31], [10.43, 7.49, 1.61], [2.2, 8.8, 1.03], [4.9, 4.04, 5.3], [8.81, 7.24, 7.46], [9.72, 4.45, 8.17], [1.45, 10.44, 6.0], [4.69, 7.41, 0.81], [7.56, 2.99, 6.45], [9.5, 9.91, 6.51]], "W": [[0.69, 2.8, 1.9], [7.69, 6.18, 2.93], [4.79, 5.06, 9.41], [6.03, 0.33, 10.52], [8.54, 9.93, 2.95], [0.46, 0.58, 10.57], [4.84, 2.28, 2.48]], "Zn": [[6.78, 8.96, 7.92], [8.7, 9.11, 10.26], [8.38, 6.2, 10.32], [10.43, 8.17, 4.49], [4.85, 1.98, 7.51], [5.19, 9.66, 3.0], [4.1, 5.94, 3.51], [10.26, 4.95, 4.04], [2.17, 2.75, 5.16], [5.71, 6.74, 6.37], [1.83, 5.02, 8.24], [2.68, 8.34, 4.13], [3.26, 2.24, 9.98], [2.27, 5.76, 0.72], [8.3, 2.55, 3.49], [2.27, 0.4, 3.21], [6.95, 0.24, 5.6], [7.38, 3.12, 9.52]]}}, "density": {"method": "The volume that VASP's r²SCAN+rVV10 gave after the learned potential's quench.", "known_error": "It was 4% from the measured density (root mean square) in 45 oxide glasses and dense films.", "g_per_cm3": 4.92}, "thermal_conductivity": {"method": "Calculated by the harmonic theory of Allen and Feldman, in r²SCAN+rVV10 without spin, by our plane-wave PAW DFT code. That relaxed the cell's atoms again at its volume, to 0.003 eV/Å, and found its force constants by perturbation theory, at 500 eV and Γ. They were interpolated to 4×4×4 wavevectors, with the long-ranged forces of the Born charges. A mode's diffusivity sums its couplings to the others by the heat flux, and we gave that sum's delta function a Gaussian's standard deviation of 1.2 meV, which is four spacings of the lower half of the modes. The modes have Bose–Einstein statistics, and the structure is frozen at every temperature. Anharmonicity, the long free paths of sound waves, any electrons' heat and a film's interfaces are left out.", "known_error": "It usually reads low, and it failed its check on films. For about 55 bulk oxide glasses at room temperature, it gave a median 0.8 of the measured value, and 0.65 to 1.1 for eight in ten. About a quarter of those were measured as diffusivities, which we multiplied by our own heat capacities. For 19 oxide and nitride films the median was 0.8 too, but that range was 0.5 to 1.6, and it predicted the changes between one laboratory's films no better than assuming none. In–Zn and In–Ga–Zn oxides read 0.45 to 0.75, and no oxide of Hf or Zr could be checked. Other temperatures are nearly unchecked, and the cold values can be much lower still, as Si₃N₄'s was at 100 K.", "at_300_k_w_per_m_k": 0.545, "along_x_y_and_z_at_300_k_w_per_m_k": [0.587, 0.566, 0.483], "by_temperature_w_per_m_k": {"100 K": 0.323, "150 K": 0.413, "200 K": 0.472, "250 K": 0.514, "300 K": 0.545, "400 K": 0.588, "500 K": 0.615, "600 K": 0.632}}, "dielectric_response": {"method": "Perturbation theory in r²SCAN+rVV10 by our DFT code, on a shifted 2×2×2 mesh, with the ions' part from the harmonic modes at Γ. One soft mode can dominate that part in a cell.", "known_error": "These weren't themselves checked against measurements. In 356 oxide cells both constants were a median 2% above those of a method in VASP, whose static constant erred by about 25% against measured oxides. That one was 1.6 to 1.8 times too high for five of nine films with much La or Zr, and only 0.4 to 0.6 of the four highest measured constants, those of Nb₂O₅, SrTa₂O₆, LaLuO₃ and a bismuth borate.", "electronic_dielectric_constant": 3.21, "static_dielectric_constant": 9.15, "mean_born_charges_e": {"O": -1.79, "Si": 3.27, "W": 4.67, "Zn": 2.24}}, "run_times": ["r²SCAN+rVV10 relaxation, perturbation theory with a field and Allen–Feldman sums in our DFT code (97 atoms): 460 s on 16 vCPUs (AMD EPYC)."]}